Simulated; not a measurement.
{"material": "amorphous SiO₂/largely crystalline HfO₂ with an oxide layer of 75% Ca and 25% W", "family": "dipole layers between amorphous silica and largely crystalline hafnia", "design": {"dopant": "W", "codopant": "Ca", "share": 75}, "added_cations_1e14_per_cm2": {"Ca": 5.44, "W": 1.81}, "method": "Learned potentials made this structure. NEP89 quenched the two films, and PET-MAD relaxed them, and then, with every mass set to 25 u, melted the middle of the stack at 5000 K, held it at 3200 K for 4.5 ps, cooled it to 1400 K in 9 ps and then to 100 K, and relaxed it. r²SCAN at 500 eV (PAW, Γ point, dipole correction) then relaxed it for up to 12 steps, towards 0.12 eV/Å. Atoms tagged 0 stayed where the potentials put them, and those tagged 2 moved as one body. The undoped stacks' and crystalline oxides' values were calculated beforehand in the DFT code, with the same PAW files. A threshold shift is the vacuum step of a blank, which is the same stack with a layer of HfO₂, less this stack's.", "check_against_measurements": "This method missed its check: for six elements, differences between mean shifts were 0.32 V off, where 0.25 was allowed and predicting no change gives 0.44. That supports a large change's direction, and not its size. The other quantities are unchecked. No measured shift was compared for Ca. No measured shift was compared for W.", "limits": "There is no silicon channel, gate metal or fixed charge, and the layer was put at the interface by hand. The potentials have no explicit long-range electrostatics. PET-MAD's energies favour large dipoles more than r²SCAN's do, so it probably exaggerates differences between layers. The slab's free faces can set its gap. The melt's height is fixed by an assumed volume for each oxide, which the added thickness mostly repeats.", "note": "This is one small glass. Its step scatters from glass to glass by 0.6 to 1.2 V, depending on the layer, so only the mean of many is a prediction. A state's shares are as the DFT code divides it among the atoms, and another division would give other shares.", "zero_of_the_shifts": "The blank only adds HfO₂ to HfO₂, which should shift nothing, yet its vacuum step lies 0.26 ± 0.05 V from that of the stack with no layer, for an unknown cause. So the zero of these shifts is unsure by about that much, and those from the blank were mostly more negative than the measured ones.", "threshold_shift_of_all_cells_V": {"mean": -0.67, "standard_error": 0.084, "cells": 128, "mean_from_the_stack_with_no_layer": -0.406}, "r2SCAN": {"vacuum_step_hafnia_less_silica_eV": 0.196, "slab_gap_eV": 2.939, "highest_filled_state_shares": {"Si": 0.0, "O": 0.95, "Hf": 0.05, "Ca": 0.0, "W": 0.0}, "lowest_empty_state_shares": {"Si": 0.01, "O": 0.37, "Hf": 0.05, "Ca": 0.0, "W": 0.57}, "threshold_shift_V": -1.739, "largest_force_left_eV_per_angstrom": 0.271, "dopants": {"Ca": {"effective_coordination_number": 4.46, "oxygen_bond_angstrom": 2.347, "share_of_its_oxygens_on_Si": 0.43, "share_of_its_oxygens_on_Hf": 0.71}, "W": {"effective_coordination_number": 4.92, "oxygen_bond_angstrom": 1.864, "share_of_its_oxygens_on_Si": 0.09, "share_of_its_oxygens_on_Hf": 0.82}}, "Si_O_Si_bridges": 44, "oxygens_on_one_Si": 8, "O_O_bonds": 0}, "structure_from_the_learned_potentials": {"cell_angstrom": [10.5, 10.5, 29.0], "elements": "Si O Si Si Si O O O O Si O O Si O O O O O Si O O Si O O Si Si O Si O Si O O O O Si O O Si O Si O O O Si Si O Si Si Si O Si O O O Si O O O O O O O O Si O O O O O Si O O Hf O Hf O O O O O O Hf O O O Hf Hf O Hf O O Hf Hf Hf O O Hf O Hf O O Hf Hf Hf O Hf O O O Hf O O Hf Hf Hf O O O O O O Hf O O Hf O O O O O O O O O O Hf O O Hf Hf O O O O O O O O Ca O Ca O O Ca Ca O O Ca O W Ca O W O", "tags": "00001001110001000001110011011001110110111000011011000011100110111100100022121212221221212222211121112112212222112212212112211122222111111211111111111111111111111111", "positions_angstrom": [[8.664, 9.329, 6.328], [10.185, 8.838, 6.267], [7.684, 6.596, 6.181], [7.259, 2.282, 8.607], [8.079, 8.698, 11.749], [2.057, 10.131, 6.249], [5.978, 1.662, 7.813], [2.935, 5.58, 11.682], [2.846, 7.262, 15.978], [2.76, 2.353, 9.204], [9.453, 3.037, 5.334], [3.985, 9.291, 7.724], [4.941, 5.082, 6.354], [10.097, 10.232, 9.461], [10.035, 4.465, 7.583], [1.264, 8.725, 8.313], [8.048, 9.364, 7.848], [1.68, 3.224, 8.38], [7.469, 8.053, 8.647], [4.718, 0.008, 12.737], [3.604, 7.322, 9.656], [5.525, 0.987, 13.829], [6.226, 5.941, 5.838], [8.746, 0.332, 5.718], [5.2, 4.415, 9.322], [4.035, 6.548, 11.029], [8.416, 2.32, 7.492], [9.257, 0.664, 10.45], [4.096, 3.247, 9.5], [5.539, 1.998, 6.267], [4.389, 0.881, 5.997], [0.513, 6.104, 12.345], [10.271, 7.45, 10.056], [7.912, 1.448, 9.869], [3.386, 0.126, 7.038], [2.152, 1.886, 10.612], [0.419, 4.93, 10.004], [2.026, 5.938, 6.202], [8.821, 10.178, 11.67], [5.107, 9.205, 11.87], [6.699, 3.649, 9.357], [6.88, 1.986, 5.344], [7.811, 8.13, 5.58], [4.512, 8.522, 9.025], [0.859, 4.606, 8.497], [10.042, 1.956, 11.124], [1.091, 2.078, 11.807], [1.22, 8.806, 6.691], [1.783, 5.124, 12.714], [5.215, 5.465, 10.568], [9.922, 4.499, 5.954], [8.8, 5.603, 5.559], [1.813, 5.718, 7.802], [5.887, 7.891, 8.507], [10.158, 6.072, 10.896], [1.339, 3.576, 12.445], [8.986, 7.826, 12.748], [4.932, 5.23, 7.958], [3.539, 5.602, 5.736], [1.403, 9.187, 11.091], [1.177, 1.097, 13.035], [0.9, 5.006, 5.438], [4.902, 9.519, 10.28], [0.593, 8.892, 9.779], [7.807, 8.184, 10.22], [8.758, 5.474, 11.466], [4.967, 3.49, 6.043], [1.839, 7.519, 5.948], [10.354, 6.116, 15.156], [8.409, 1.913, 5.92], [7.998, 6.759, 7.795], [3.024, 1.074, 8.282], [6.285, 5.225, 22.14], [7.397, 3.475, 21.85], [4.613, 1.284, 16.496], [10.118, 10.473, 21.652], [5.462, 2.932, 17.523], [7.727, 1.726, 23.664], [1.028, 1.522, 19.955], [4.918, 1.722, 23.616], [10.117, 3.468, 21.648], [3.621, 10.472, 23.239], [3.608, 10.081, 16.422], [2.148, 10.472, 21.847], [7.398, 10.477, 21.85], [2.332, 8.942, 17.207], [1.033, 1.722, 22.129], [5.927, 5.387, 19.967], [1.035, 8.722, 22.132], [2.476, 8.723, 23.661], [2.476, 1.725, 23.655], [8.873, 3.472, 23.237], [1.035, 5.221, 22.13], [9.445, 3.753, 19.622], [8.866, 1.679, 19.75], [0.962, 9.358, 15.391], [6.286, 8.726, 22.138], [6.008, 0.162, 15.144], [10.394, 7.054, 19.483], [8.789, 5.769, 19.385], [4.869, 10.475, 21.656], [7.228, 7.151, 19.298], [5.222, 3.473, 19.454], [8.872, 10.475, 23.239], [7.729, 5.223, 23.666], [4.766, 10.328, 19.494], [10.17, 1.723, 23.608], [4.919, 5.224, 23.614], [2.147, 6.972, 21.848], [6.282, 1.726, 22.139], [5.914, 0.239, 17.874], [0.169, 3.346, 18.234], [3.621, 6.971, 23.24], [3.619, 3.472, 23.239], [2.109, 2.778, 18.561], [10.116, 6.971, 21.648], [4.919, 8.722, 23.611], [1.915, 4.596, 16.808], [2.476, 5.222, 23.66], [3.496, 8.799, 18.875], [6.153, 1.675, 20.019], [8.875, 6.973, 23.24], [7.729, 8.729, 23.665], [0.805, 5.309, 20.071], [7.444, 1.66, 18.227], [7.592, 3.634, 18.71], [4.868, 6.973, 21.655], [10.171, 5.22, 23.605], [4.868, 3.473, 21.656], [2.148, 3.474, 21.843], [10.171, 8.718, 23.608], [0.776, 10.154, 17.744], [0.841, 8.77, 20.057], [6.081, 8.695, 20.04], [3.398, 4.25, 19.165], [10.154, 0.056, 19.471], [6.622, 6.924, 17.496], [7.397, 6.976, 21.855], [8.55, 1.968, 14.654], [8.956, 5.867, 13.691], [3.702, 1.511, 19.205], [8.843, 8.417, 19.321], [9.048, 8.609, 16.351], [2.748, 2.106, 16.814], [6.835, 1.805, 13.215], [4.423, 7.715, 12.096], [7.431, 6.156, 14.771], [8.872, 3.773, 13.694], [0.465, 9.456, 13.087], [2.135, 5.21, 14.267], [3.695, 6.548, 19.763], [4.386, 1.962, 14.523], [10.32, 1.57, 15.587], [1.86, 2.448, 14.837], [6.924, 8.368, 15.7], [8.944, 0.343, 17.669], [7.686, 2.475, 16.269], [7.008, 4.744, 16.698], [0.913, 7.046, 17.602], [1.475, 6.076, 16.046], [7.888, 3.352, 11.667], [8.874, 10.394, 14.575], [9.946, 10.124, 16.139], [6.624, 8.911, 12.388]]}, "structure_after_r2SCAN": {"cell_angstrom": [10.5, 10.5, 29.0], "elements": "Si O Si Si Si O O O O Si O O Si O O O O O Si O O Si O O Si Si O Si O Si O O O O Si O O Si O Si O O O Si Si O Si Si Si O Si O O O Si O O O O O O O O Si O O O O O Si O O Hf O Hf O O O O O O Hf O O O Hf Hf O Hf O O Hf Hf Hf O O Hf O Hf O O Hf Hf Hf O Hf O O O Hf O O Hf Hf Hf O O O O O O Hf O O Hf O O O O O O O O O O Hf O O Hf Hf O O O O O O O O Ca O Ca O O Ca Ca O O Ca O W Ca O W O", "tags": "00001001110001000001110011011001110110111000011011000011100110111100100022121212221221212222211121112112212222112212212112211122222111111211111111111111111111111111", "positions_angstrom": [[8.664, 9.329, 6.328], [10.185, 8.838, 6.267], [7.684, 6.596, 6.181], [7.259, 2.282, 8.607], [8.02, 8.767, 11.745], [2.057, 10.131, 6.249], [5.978, 1.662, 7.813], [2.904, 5.58, 11.652], [2.634, 7.572, 15.639], [2.77, 2.36, 9.196], [9.453, 3.037, 5.334], [3.985, 9.291, 7.724], [4.941, 5.082, 6.354], [10.095, 10.235, 9.453], [10.035, 4.465, 7.583], [1.264, 8.725, 8.313], [8.048, 9.364, 7.848], [1.68, 3.224, 8.38], [7.469, 8.053, 8.647], [4.533, 0.023, 12.687], [3.604, 7.316, 9.636], [5.231, 1.26, 13.568], [6.226, 5.941, 5.838], [8.746, 0.332, 5.718], [5.195, 4.421, 9.32], [4.013, 6.548, 11.02], [8.416, 2.32, 7.492], [9.245, 0.687, 10.416], [4.11, 3.241, 9.479], [5.539, 1.998, 6.267], [4.389, 0.881, 5.997], [0.467, 6.158, 12.274], [10.209, 7.475, 9.983], [7.875, 1.426, 9.842], [3.386, 0.126, 7.038], [2.171, 1.918, 10.607], [0.408, 4.96, 9.984], [2.026, 5.938, 6.202], [8.797, 10.232, 11.651], [5.034, 9.242, 11.852], [6.702, 3.672, 9.308], [6.88, 1.986, 5.344], [7.811, 8.13, 5.58], [4.512, 8.522, 9.025], [0.859, 4.606, 8.497], [10.028, 2.018, 10.98], [1.034, 2.122, 11.728], [1.22, 8.806, 6.691], [1.719, 5.162, 12.672], [5.202, 5.463, 10.569], [9.922, 4.499, 5.954], [8.8, 5.603, 5.559], [1.813, 5.718, 7.802], [5.887, 7.891, 8.507], [10.115, 6.108, 10.844], [1.232, 3.619, 12.388], [8.931, 7.862, 12.692], [4.932, 5.23, 7.958], [3.539, 5.602, 5.736], [1.429, 9.13, 11.045], [1.062, 1.094, 12.91], [0.9, 5.006, 5.438], [4.874, 9.539, 10.258], [0.575, 8.887, 9.759], [7.757, 8.233, 10.222], [8.704, 5.522, 11.362], [4.967, 3.49, 6.043], [1.839, 7.519, 5.948], [10.202, 6.138, 15.069], [8.409, 1.913, 5.92], [7.998, 6.759, 7.795], [3.024, 1.074, 8.282], [6.059, 5.544, 21.847], [7.171, 3.794, 21.556], [4.327, 1.73, 16.29], [9.892, 10.792, 21.359], [5.138, 3.418, 17.213], [7.501, 2.045, 23.37], [0.824, 1.88, 19.672], [4.692, 2.041, 23.322], [9.891, 3.787, 21.355], [3.395, 10.791, 22.945], [3.375, 10.477, 16.041], [1.922, 10.79, 21.553], [7.172, 10.796, 21.557], [2.161, 9.285, 16.861], [0.807, 2.041, 21.836], [5.737, 5.74, 19.657], [0.809, 9.041, 21.838], [2.25, 9.042, 23.368], [2.25, 2.044, 23.362], [8.647, 3.791, 22.943], [0.809, 5.54, 21.837], [9.258, 4.081, 19.314], [8.69, 1.983, 19.486], [0.711, 9.534, 15.188], [6.06, 9.045, 21.845], [6.018, 0.732, 14.903], [10.158, 7.372, 19.207], [8.567, 6.085, 18.967], [4.643, 10.794, 21.362], [7.006, 7.484, 19.001], [5.039, 3.833, 19.184], [8.646, 10.794, 22.945], [7.503, 5.542, 23.373], [4.539, 10.651, 19.204], [9.944, 2.042, 23.315], [4.693, 5.543, 23.321], [1.921, 7.291, 21.555], [6.056, 2.045, 21.846], [5.647, 0.613, 17.574], [-0.086, 3.62, 17.872], [3.395, 7.29, 22.947], [3.393, 3.791, 22.946], [1.895, 3.183, 18.337], [9.89, 7.29, 21.355], [4.693, 9.041, 23.318], [1.912, 5.008, 16.861], [2.25, 5.541, 23.367], [3.299, 9.134, 18.526], [5.908, 1.981, 19.728], [8.649, 7.292, 22.946], [7.503, 9.048, 23.372], [0.52, 5.569, 19.758], [7.249, 1.92, 18.036], [7.344, 3.904, 18.492], [4.642, 7.292, 21.362], [9.945, 5.54, 23.312], [4.642, 3.792, 21.363], [1.922, 3.793, 21.55], [9.945, 9.037, 23.314], [0.587, 10.465, 17.465], [0.633, 9.085, 19.766], [5.841, 9.024, 19.732], [3.209, 4.593, 19.033], [9.983, 0.359, 19.211], [6.397, 7.284, 17.2], [7.171, 7.295, 21.562], [7.967, 1.919, 14.51], [8.829, 5.853, 13.602], [3.466, 1.816, 18.81], [8.624, 8.726, 19.121], [8.931, 8.662, 16.294], [2.46, 2.508, 16.552], [6.472, 2.034, 12.798], [4.408, 7.727, 12.072], [7.29, 6.315, 14.56], [8.568, 3.778, 13.592], [0.416, 9.446, 12.978], [2.019, 5.268, 14.225], [3.511, 6.91, 19.456], [4.065, 2.19, 14.226], [9.867, 1.606, 15.242], [1.382, 2.522, 14.696], [6.891, 8.603, 15.357], [8.678, 0.504, 17.468], [7.434, 2.749, 16.133], [6.797, 5.046, 16.518], [0.769, 7.384, 17.373], [1.345, 6.323, 15.913], [7.77, 3.438, 11.546], [8.416, 10.323, 14.516], [9.671, 10.245, 15.976], [6.563, 9.031, 12.382]]}, "run_times": ["melt and quench of 2 cells with the learned potential PET-MAD, 64 runs (164 atoms): 2,000 to 4,723 s each on 4 vCPUs (AMD EPYC, Intel Xeon).", "r²SCAN relaxation, 128 runs (164 atoms): 108 to 701 s each on 16 vCPUs (AMD EPYC, Intel Xeon).", "HSE06 single point, 4 runs (164 atoms): 412 to 460 s each on 16 vCPUs (AMD EPYC)."]}